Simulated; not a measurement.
{"formula": "Mg2CdOsO6", "space_group": "R3", "property": "magnetic ground state among collinear orders", "method": {"name": "r²SCAN", "program": "dft", "known_error": "On oxides and halides that come out as metals without a U in our tests, it told rightly whether a magnet has a net moment or is an antiferromagnet in 25 of 44, and gave moments to 32 of 38 that have no magnetic order. Its competing phases and elements may have used any of our builds. Put on one zero, their energies agreed within 0.13 meV per atom in nine of ten, but about one magnetic run in fifty ended in another state."}, "notes": ["The moments are spins alone, and a site's is that within a sphere whose radius is about 0.4 of its atom's shortest bond. That holds only a third to three quarters of a 4d or 5d ion's spin.", "A label such as O1 counts that element's sites, in the structure's order.", "The values with spin–orbit coupling rest on a further run, with no atom moved and the spins started along c. All the others leave it out.", "The polarisation is averaged over about 0.1 eV.", "Without a U, r²SCAN can turn an insulating oxide or halide with moments into a metal.", "The magnetic orders were compared without spin–orbit coupling, which is strong on Os, and can change which is lowest.", "r²SCAN can give a metal moments that are too large, or that the real one lacks, and can choose the wrong order."], "caution": "Some of these results are doubtful; see the notes after them.", "values": {"magnetic_order": "ferromagnetic", "kind_of_order_is_decided_in_this_method": true, "net_moment_μB_per_formula_unit": 2.0, "magnetisation_T": 0.21, "site_moments_μB": {"Os": 0.93, "O1": 0.09, "O2": 0.04}, "spin_polarisation_at_fermi_level_percent": 100, "whole_band_gap_of_the_insulating_spin_eV": 2.1, "with_spin_orbit": {"sizes_of_spin_moments_μB": {"Os": 0.88}, "net_spin_moment_μB_per_formula_unit": 1.91}, "without_it_on_the_same_k_points": {"sizes_of_spin_moments_μB": {"Os": 0.93}, "net_spin_moment_μB_per_formula_unit": 2.0}, "list_of_orders": [{"order": "parallel spins", "energy_meV_per_magnetic_atom": 0}, {"order": "spins opposed in none of the Os–Os pairs at 5.24 Å and half at 5.61 Å", "energy_meV_per_magnetic_atom": 19.9}, {"order": "spins opposed in none of the Os–Os pairs at 5.24 Å and all at 5.61 Å", "energy_meV_per_magnetic_atom": 43}, {"order": "spins opposed in 2/3 of the Os–Os pairs at 5.24 Å and 1/3 at 5.61 Å", "energy_meV_per_magnetic_atom": 46}]}, "structure": {"cell": {"a": 5.244, "c": 14.18}, "sites": [["Mg", "3a", 0, 0, 0], ["Mg", "3a", 0, 0, 0.4911], ["Cd", "3a", 0, 0, 0.2127], ["Os", "3a", 0, 0, 0.6926], ["O", "9b", 0.0123, 0.3229, 0.7586], ["O", "9b", 0.0309, 0.7341, 0.6032]], "relaxed_in": "r²SCAN", "starting_structure": "a calculated one from the Alexandria database"}, "ground_state": {"method": "r²SCAN", "program": "dft", "energy_above_hull_meV_per_atom": 36}, "notes_on_the_results": {"notes": ["By their coarse meshes of k-points, the list's energies can be several meV off.", "This is the lowest state found from eight collinear starts. The list's distances and energies, per Os, are from rougher runs with fewer k-points, on the structure relaxed from parallel spins. With the two compared states relaxed and with the full k-points, the best other state (spins opposed in 2/3 of the pairs at 5.24 Å and 1/3 at 5.61 Å) lies 6.0 meV per Os higher. The gap depends on the magnetic order: on the k-points of the final runs in r²SCAN, an order with opposed spins at +6.0 meV per Os has a gap of about 0.3 eV, where the given order has none. The list leaves out further states, from +53 up.", "The Os ions lie on a symmetry axis and, by a rough count from the net moment, may have their d level partly filled. Uniform strains that split it led to no clearly lower state, but no run started from a Jahn–Teller distortion that alternates from ion to ion. So r²SCAN could have missed a gap that needs such a distortion, or an order of the orbitals or charges.", "It is a half-metal, with its gap in the minority spin."]}}